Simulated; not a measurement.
{"film": "NiAl", "face": "NiAl(100)", "precursor": "Ni(iPr-amd)2", "co_reactants": ["AlCl3", "H2"], "abbreviations": {"HiPr-amd": "N,N'-diisopropylacetamidine, C8H18N2", "iPr-amd": "N,N'-diisopropylacetamidinate, C8H17N2"}, "about": "A calculated cycle of thermal atomic layer deposition (ALD), in growth on one face of the film itself, so it says nothing of nucleation on another material. Its values are calculated, and use a measurement only where they say so. The precursor and the process may never have been tried, and volatility wasn't calculated. * marks an adsorbed species, (g) a gas and (s) a solid. Formulas show which atoms are joined, and no multiple bonds.", "caveat": "In rev-vdW-DF2's tests of this slab with Cl, CO and an adatom, a finer k-mesh than the energies' moved an energy of adsorption by up to 0.02 eV (1.4%), a wider cell (where the site was the same) by 0.007 eV (0.4%), and more held layers by 0.03 eV (1.9%), where the percentages are of those energies' mean size.", "series": ["Thermal ALD on NiAl(100) with AlCl3 and then H2, in which the metal's precursor changes", "Thermal ALD on NiAl(100) from Ni(iPr-amd)2, in which the co-reactant changes", "Thermal ALD from Ni(iPr-amd)2 and AlCl3 and then H2, in which the film or its face changes"], "conditions": "Ni(iPr-amd)2 at 10 Pa for 2 s, then AlCl3 at 100 Pa for 10 s, then H2 at 100 Pa for 10 s, each followed by 5 s in vacuum. Single AlCl3 units are in equilibrium with larger molecules, which are taken to land as such units with no barrier.", "method": {"slab": "The slab was cut from the crystal at rev-vdW-DF2's lattice (a = 2.881 Å), and is 8.6 Å thick, with its lowest 57% of atoms held and Al outermost. In rev-vdW-DF2 its surface energy is 26% above that of the lowest face that was tried, (110), at chemical potentials midway between those of the film's equilibria with its two neighbouring solids.", "dft": "Plane-wave PAW DFT in our DFT code. Each adsorbed fragment and each step was calculated alone on a slab about 11 to 14 Å wide. Learned potentials proposed poses and paths, and rev-vdW-DF2 gave the structures and the adsorbates' harmonic vibrations. r²SCAN+rVV10, optB88-vdW and RPBE are single points on those. optB88-vdW is close kin to rev-vdW-DF2, so their agreement shows little. RPBE has no dispersion, and can leave a molecule unbound on those structures, which acts as a false barrier to its landing, so its kinetics means little for bulky precursors.", "network": "The steps were listed by rule: the loss of each ligand, the scissions of small fragments, chosen transfers of H and of ligands, and the ways to volatile products. A step outside that list may be faster. A metal complex or silane that any of our cycles doses is taken only in the pose in which it lands, even where a step makes it on the face. Some have a form that is lower by 0.2 to about 2 eV, so such a step can be far too slow. A larger ligand breaks down only by the one or two routes that a rough search with the learned potential PET-MAD found easiest, and takes H in one order. That choice matters: for one Ru precursor, adding other cycles' carbon fragments cut the growth 7 to 600 times, and the precursor's own deposition thousands of times. The co-reactant by itself runs on all this cycle's steps, which depend on the precursor's ligands, so its own deposit, and whether growth counts as self-limited, can differ greatly between cycles on one face.", "rates": "Harmonic transition-state theory, on the adsorbates' own modes less a saddle's lowest, with those under 50 cm⁻¹ raised to that, and ideal gases with their full entropy. There's no tunnelling, and equivalent paths count once. Diffusion and a molecule's landing in its adsorbed state are assumed to have no barrier. An atom joins or leaves a solid, with no barrier, as a bare adatom. On a flat face a lone one usually lies well above the solid, so the last ligand may leave more easily at a real step or island. A metal atom can also do so with one of the face's O, as at a kink, and in a further run with one halogen. Either can give etching, which may or may not be real. Where DFT's layers of a compound film's own elements, or of Al or Zn, gather into islands, atoms also pass straight between those and the solids, which can speed etching as well as growth, though a step's values are a lone adatom's. Other atoms first have to leave theirs.", "simulation": "Our own mean-field rate equations, with 15 sites a nm² and nothing fitted to measurements, ran from the clean face for up to 100 cycles. Residues can go on building up for thousands, so even a growth that isn't marked as still changing may later fall, or stop. By-products never return, one with a metal, Si or B but no C or H leaves no faster than its vapour pressure in that functional allows (where it isn't also a reactant, and the calculated solids and 100 Pa of O2 can make it up; RPBE's is often many powers of ten above the others', and can give false etching), and the face keeps its structure. In a cycle, residues stay on top and block the face, and a solid that their chemical potentials favour is only noted. The precursor was also run by itself, on the steps that all its cycles on this face share, and once more with its metal's carbides, nitrides, oxides and phosphides free to grow and one atomic layer of the film within reach. Any carbon of its own can also become graphite, with no barrier, in a third such run, and in no other. In those three its own O, and its N except on a nitride, are crowded as its other fragments are. No other solid has a surface of its own, so the model can miss the growth of an oxide that ends a real window. The cycles ended sooner only where they repeated exactly, or were very slow to integrate. Any others are marked as still changing if their deposit varied by over 5% plus 0.005 atoms a nm² in the last 30, unless they swing. A swing's mean can depend on the time steps. The metal and each calculated compound of the film's two elements can grow, with no barrier to nucleation or to mixing, though a bare metal atom reaches a compound only through its pure solid, and one atomic layer of the earlier film can react in each cycle, or in the whole of a reactant's run by itself. Many windows rest on that depth. Bare foreign adatoms that are under 1e-20 a site name no solid, unless the face also holds islands of them, or bare carbon chains.", "crowding": "A fragment's binding weakens as in DFT's layers of it, or of one with the same two or more atoms other than H, and steeply beyond the densest, which a small cell can make too sharp for a large ligand. Any other, and NH3, is raised by the layer's spreading pressure times its van der Waals footprint, and if it's volatile by at most its binding. Any attraction in DFT's layers is left out, unless single atoms gather into islands. A gas with a calculated vapour pressure counts as volatile above 1e-4 Pa, a sharp switch that can itself start or stop the growth. Only this cycle's own layers lend their curves, so another cycle on this face may crowd the same fragment differently. A molecule that may lie on top of the layer takes almost no room, so one that evaporates slowly can pile up past a layer. A metal complex's saddle is raised as its reactants are, and any other by the mean of its two sides. There are no hydrogen bonds between unlike species, so NH3 and H2O are hindered too much. In 5678 of our rev-vdW-DF2 calculations of a fragment or a saddle in a layer of another, made after this rule was chosen, the mean rise was 0.52 eV, and 0.80 eV by this rule, whose mean error was 0.50 eV (77% of the rises' mean size). 40% of those layers were of O, CO, Cl or F, and 75% on pure metals. A full layer can jam, since a step's products need their whole size in it, which can give a false lack of growth. Growth can be very sensitive to those sizes: making one residue 7% smaller cut one cycle's a hundredfold, and giving fragments that differ only in H their own sizes, in place of one, moved some onsets by over 200 K, in several functionals alike. The model also assumes that H crowds only H, that bare metal atoms crowd only each other, that a co-reactant's own O, N, halogen, Si, B, Al or Zn species crowd only each other (but for O beside a halide or oxide precursor), and that all the rest crowd each other. In DFT's layers those groups do crowd each other. The assumption stands in for a real layer's defects and for reactions on top of it, so the groups' amounts can add up to more than a real face holds. One further run has a single group. Where a layer was calculated in two cells, and its lone fragment binds more strongly in the wider one than in the narrower, that gain is left out, as is any smaller repulsion."}, "checks_against_measurements": ["This model missed our pass mark against published processes (70% of each outcome right, and temperatures within 50 K, better than guessing their median and 75% in order). So did an earlier version, whose cases guided its changes. It ran at its own doses, on flat faces, and is fitted to no case, but wasn't built blind to any. Growth counted, self-limited or not, at any temperature that the paper tried, unless one foreign solid stayed favoured. The figures are rev-vdW-DF2's. Its new cases are too few for a pass. Of 6 processes that grew the metal, it grew it in 3, but all of those are just old cases with one more dose. In 6 that grew an oxide or a nitride, it grew no metal, but nothing else either. For 7 precursors, its temperatures of decomposition were a mean 219 K from the published ones (42% of the absolute temperature; +162 K with its sign), or 120 K (23%; +40 K) if their carbon can become graphite, against 85 K for guessing their median. Many of the published ones are only upper bounds, and one is disputed. On the old cases, which are no test of the changes, it grew the metal in 19 of the 24 that did (RPBE in 4, and rev-vdW-DF2 in 2 if every adsorbate crowds every other), and wrongly in 3 of the 11 that didn't. It was off by 78 K (16%; +58 K) in 18 lowest reported temperatures of growth, against 47 K for guessing, and by 267 K (50%; +255 K) in 8 of decomposition, or 126 K (24%; +37 K) with graphite, against 86 K. Temperatures outside 50 to 650 °C count as those ends, and without graphite 9 of the 15 precursors didn't decompose below 650 °C. Most of the processes that grew the metal burn the ligands of Ru, Rh or Ir, and none confirms the model's growth from a chloride, or of a silicide or an aluminide.", "The model also missed our pass mark on published processes for Co, Cu, Ni, Pt, W and four nitrides, with no silicide or aluminide among them. They were listed beforehand, but the model was then changed after runs on closely related cycles, and a few weren't calculated. In rev-vdW-DF2 it grew the metal in 13 of 15 that did (7 if every adsorbate crowds every other, and 4 in RPBE), though two of those were only a Cu precursor's own decomposition. The count stayed at 13 until more of nitrogen's steps were added, which made it 14, but that came after these results had been seen, so the gain is no test. It grew the metal in just 2 of 12 more that had been set aside as poorer tests. It grew a conducting nitride in 2 of 10 that did, and only from 450 °C. Of 28 that gave an oxide, another nitride or nothing, it wrongly grew the conductor in 11 (4 with that crowding), and nothing in 14. With O₂ or O₃ as the only co-reactant, all 12 processes of Co, Cu, Ni and W really gave oxides, but it gave the metal in 7. It was off by a mean 122 K (23% of the absolute temperature; +89 K with its sign) in 11 lowest reported temperatures of growth, most of all on the nitrides, against 79 K for guessing their median. In 11 temperatures of decomposition, many only bounds and none on Cu or Ni, it was off by 264 K (51%; +264 K), or 135 K (26%; +84 K) with graphite, against 66 K. Those figures count as 650 °C the 2 that didn't grow below that, and the 7 that didn't decompose (1 with graphite).", "Against the tabulated enthalpies of 26 whole reactions of 12 precursors (halides, carbonyls and RuO₄), for each molecule of precursor, the mean absolute error was 1.57 eV (47% of the mean size) in rev-vdW-DF2, 1.59 (47%) in r²SCAN+rVV10, 1.94 (57%) in optB88-vdW and 1.76 (52%) in RPBE. Every one was too far uphill in every method, so the methods' spread doesn't show this error. VASP repeated three of them in all but RPBE, and was a further 0.05 to 0.36 eV uphill (2% to 13% of the error). In rev-vdW-DF2, 93 differences between them of over 0.3 eV (5.1 on average) were 15% off, and 95% had the right sign. So rev-vdW-DF2 missed our pass mark (0.5 eV and 15%). For 3 that burn two precursors' ligands, the mean absolute error was 5.53 eV (8.9% of the mean size) in rev-vdW-DF2, 4.46 (7.1%) in r²SCAN+rVV10, 5.67 (9.1%) in optB88-vdW and 4.88 (7.8%) in RPBE. So rev-vdW-DF2 missed our pass mark (the same).", "Against 15 barriers of small molecules on Ru, Rh, Ir and NiAl, derived from measurements (three are those of functionals that match molecular beams, one of them RPBE), the mean absolute error was 0.41 eV (46% of the mean size) in rev-vdW-DF2, 0.50 (55%) in r²SCAN+rVV10, 0.35 (39%) in optB88-vdW and 0.16 (18%) in RPBE. On average rev-vdW-DF2 put the 7 from the gas 0.56 eV (77%) too low, the 5 splittings on the surface 0.29 eV (31%) too low and the 3 recombinations 0.28 eV (22%) too high. In rev-vdW-DF2, 29 differences between them of over 0.2 eV (0.87 on average) were 58% off, and 86% had the right sign. So rev-vdW-DF2 missed our pass mark (0.2 eV and 25%, with differences under 50% off and 85% right in sign). RPBE met it. Trends between faces are barely tested. No measured case had a halogen, a precursor or a large ligand, or was on Mo or a silicide.", "Against 9 binding energies of H, O and small molecules on Ru, Rh and Ir, derived from measurements, the mean absolute error was 0.33 eV (29% of the mean size) in rev-vdW-DF2, 0.49 (43%) in r²SCAN+rVV10, 0.33 (29%) in optB88-vdW and 0.29 (25%) in RPBE. In rev-vdW-DF2, all of them were too strong. RPBE's error is mostly that of NH₃ and two alkanes, which it binds too weakly or not at all. In rev-vdW-DF2, 7 differences between them of over 0.2 eV (0.61 on average) were 25% off, and 100% had the right sign. So rev-vdW-DF2 missed our pass mark (0.2 eV and 25%, with differences under 50% off and 85% right in sign). Trends between faces are barely tested. No measured case had a halogen, a precursor or a large ligand, or was on Mo or a compound."], "this_network": {"fragments": 95, "steps": {"with a saddle": 126, "with no saddle on their lowest proposed path": 1, "with an estimated top": 4, "dropped, since a fragment of theirs falls apart by itself": 2, "left out for want of a value": 1}, "layers": 16, "left_out": ["AlCl* + H* → Al* + HCl*"]}, "how_steps_are_given": "Each functional's list is the reaction energy and the barrier (electronic, in eV), and log10 of the rate constant per second at 200, 300 and 400 °C. All are for the bare face, and count from reactants that lie apart, so crowding changes them. A rate is the constant times each reactant's coverage, and a landing's is for one site at its dose's pressure. The bonds and the prefactor are rev-vdW-DF2's, and the prefactor goes with the electronic barrier at 300 °C. The lists of fastest steps rank only scissions, chosen transfers and desorption, and not additions or most other reverse steps, which may be faster.", "cycle": {"simulation": "rev-vdW-DF2's at 400 °C", "outcome": "no growth of NiAl, with solid C favoured", "route": "A closed route for one unit of film, which doesn't run at any useful rate. It's pieced together from the commonest steps in any of that simulation's cycles, with a preference for taking up a co-reactant and for ordinary by-products.", "net": {"reaction": "Ni(iPr-amd)2(g) + 1/2 [AlCl3]2(g) + 1/2 H2(g) → NiAl(s) + 2 CH3CH(CH3)NC(CH3)NC(CH3)CH3(g) + 3 HCl(g)", "electronic energy, and free energy at 200, 300 and 400 °C with each gas at 1 bar, in eV": {"rev-vdW-DF2": [3.11, 0.36, -0.14, -0.64], "r²SCAN+rVV10": [3.56, 0.81, 0.3, -0.19], "optB88-vdW": [3.5, 0.75, 0.25, -0.25], "RPBE": [2.16, -0.59, -1.09, -1.58]}, "agreement": "The functionals disagree on the sign at 300 °C, where they differ by up to 1.39 eV, or 312% of its mean size.", "by_other_methods": {"about": "Enthalpy at 298 K, partly from measurement. The gases and the solid's free atoms are in each method, in Gaussians, with rev-vdW-DF2's vibrations. The atoms condense by their elements' measured enthalpies of sublimation (CRC Handbook, 2000), and a compound forms from its elements in rev-vdW-DF2. It has no spin–orbit coupling, whose lowering of a heavy atom would put deposition further downhill. No rate or simulation uses it. Against the tabulated enthalpies of 12 reductions of gaseous halides and oxides by H₂, the mean absolute error was 0.46 eV (20% of the mean size) in ωB97M-V, 0.55 (23%) in ωB97M(2) and 0.35 (15%) in CCSD(T). So ωB97M-V missed our pass mark (0.5 eV and 15%). On the 26 reactions by which the slabs' methods were checked, the mean absolute error was 0.72 eV (21% of the mean size) in ωB97M-V, 0.85 (25%) in ωB97M(2) and 0.32 (9.4%) in CCSD(T). On the 3 that burn ligands, the mean absolute error was 1.68 eV (2.7% of the mean size) in ωB97M-V, 1.68 (2.7%) in ωB97M(2) and 0.32 (2.1%) in CCSD(T) (on the 1 that gave a value). No scored case had Rh or Ir. The double hybrid ωB97M(2) can break down on Ni and Co complexes: it gives 4.0 eV for Ni(CO)4 → Ni + 4 CO, over twice CCSD(T)'s 1.9. No scored case had Co.", "enthalpy_at_25_°C_eV": {"ωB97M-V": 3.1, "ωB97M(2)": 3.36}}}, "doses": [{"dose": "Ni(iPr-amd)2", "sum": "Ni(iPr-amd)2(g) → Ni* + 2 CH3CH(CH3)NC(CH3)NC(CH3)CH3(g) + H2(g)", "steps": [{"step": "Ni(iPr-amd)2(g) → Ni(iPr-amd)2*", "rev-vdW-DF2": [-1.11, 0.0, 3.6, 3.6, 3.6], "r²SCAN+rVV10": [-1.09, 0.0, 3.6, 3.6, 3.6], "optB88-vdW": [-1.41, 0.0, 3.6, 3.6, 3.6], "RPBE": [0.8, 0.8, -11.6, -10.0, -8.9]}, {"step": "Ni(iPr-amd)2* → Ni(CH3CH(CH3)NC(CH3)NC(CH3)CH3)(iPr-amd)* + H*", "rev-vdW-DF2": [-4.72, 0.0, 13.0, 13.1, 13.1], "r²SCAN+rVV10": [-4.91, 0.0, 13.0, 13.1, 13.1], "optB88-vdW": [-4.68, 0.0, 13.0, 13.1, 13.1], "RPBE": [-2.97, 0.0, 13.0, 13.1, 12.6], "bonds_at_the_saddle": "C–H 1.41 Å", "log10_prefactor": 13.1}, {"step": "Ni(CH3CH(CH3)NC(CH3)NC(CH3)CH3)(iPr-amd)* → Ni(iPr-amd)* + CH3CH(CH3)NC(CH3)NC(CH3)CH3*", "note": "Its top isn't a converged saddle, but is held where a learned potential's was.", "rev-vdW-DF2": [-1.29, 0.62, 6.0, 7.2, 8.0], "r²SCAN+rVV10": [-1.38, 0.71, 5.1, 6.4, 7.4], "optB88-vdW": [-1.28, 0.62, 6.0, 7.2, 8.1], "RPBE": [-1.68, 0.54, 6.9, 8.0, 8.7], "log10_prefactor": 12.7}, {"step": "Ni(iPr-amd)* → Ni(CH3CH(CH3)NC(CH3)NC(CH3)CH3)* + H*", "rev-vdW-DF2": [-0.19, 0.65, 7.3, 8.3, 9.0], "r²SCAN+rVV10": [-0.15, 0.6, 7.9, 8.8, 9.4], "optB88-vdW": [-0.22, 0.74, 6.3, 7.5, 8.4], "RPBE": [-0.58, 0.7, 6.8, 7.9, 8.7], "bonds_at_the_saddle": "C–H 1.57 Å", "log10_prefactor": 14.0}, {"step": "Ni(CH3CH(CH3)NC(CH3)NC(CH3)CH3)* → Ni* + CH3CH(CH3)NC(CH3)NC(CH3)CH3*", "rev-vdW-DF2": [-0.26, 1.05, 1.2, 3.2, 4.5], "r²SCAN+rVV10": [-0.11, 1.27, -1.1, 1.2, 2.9], "optB88-vdW": [-0.32, 0.98, 2.0, 3.8, 5.1], "RPBE": [-0.24, 1.19, -0.2, 2.0, 3.5], "bonds_at_the_saddle": "Ni–N 3.52 Å", "log10_prefactor": 12.4}, {"step": "CH3CH(CH3)NC(CH3)NC(CH3)CH3* → CH3CH(CH3)NC(CH3)NC(CH3)CH3(g)", "times": "2", "rev-vdW-DF2": [3.55, 3.55, -16.9, -10.5, -5.9], "r²SCAN+rVV10": [3.79, 3.79, -19.4, -12.5, -7.7], "optB88-vdW": [3.7, 3.7, -18.5, -11.8, -7.1], "RPBE": [1.77, 1.77, 2.0, 5.2, 7.4], "log10_prefactor": 20.8}, {"step": "2 H* → H2*", "rev-vdW-DF2": [1.0, 1.2, 0.7, 2.9, 4.5], "r²SCAN+rVV10": [1.13, 1.35, -0.9, 1.6, 3.4], "optB88-vdW": [1.07, 1.28, -0.2, 2.2, 3.9], "RPBE": [0.84, 1.16, 1.1, 3.3, 4.8], "bonds_at_the_saddle": "H–H 0.83 Å", "log10_prefactor": 13.5}, {"step": "H2* → H2(g)", "rev-vdW-DF2": [0.04, 0.04, 11.3, 11.2, 11.1], "r²SCAN+rVV10": [0.03, 0.03, 11.4, 11.3, 11.2], "optB88-vdW": [0.05, 0.05, 11.2, 11.1, 11.0], "RPBE": [0.0, 0.0, 11.7, 11.5, 11.4], "log10_prefactor": 11.5}]}, {"dose": "AlCl3", "sum": "1/2 [AlCl3]2(g) + Ni* → NiAl(s) + 3 Cl*", "steps": [{"step": "[AlCl3]2(g) → 2 AlCl3*", "times": "1/2", "rev-vdW-DF2": [-4.21, 0.0, 4.6, 3.9, 2.5], "r²SCAN+rVV10": [-4.38, 0.0, 4.7, 4.5, 3.7], "optB88-vdW": [-4.31, 0.0, 4.7, 4.1, 2.8], "RPBE": [-2.84, 0.0, 2.6, 1.1, 0.0]}, {"step": "AlCl3* → AlCl2* + Cl*", "rev-vdW-DF2": [-0.01, 0.26, 10.3, 10.7, 11.1], "r²SCAN+rVV10": [0.01, 0.34, 9.5, 10.1, 10.5], "optB88-vdW": [0.01, 0.26, 10.3, 10.8, 11.2], "RPBE": [-0.06, 0.24, 10.5, 11.0, 11.3], "bonds_at_the_saddle": "Al–Cl 3.29 Å", "log10_prefactor": 13.1}, {"step": "AlCl2* → AlCl* + Cl*", "rev-vdW-DF2": [-0.57, 0.14, 11.5, 11.7, 11.9], "r²SCAN+rVV10": [-0.63, 0.2, 10.8, 11.1, 11.4], "optB88-vdW": [-0.57, 0.12, 11.7, 11.9, 12.1], "RPBE": [-0.66, 0.12, 11.6, 11.8, 12.0], "bonds_at_the_saddle": "Al–Cl 3.02 Å", "log10_prefactor": 12.9}, {"step": "AlCl* → Al* + Cl*", "rev-vdW-DF2": [-0.31, 0.47, 7.3, 8.2, 8.8], "r²SCAN+rVV10": [-0.38, 0.57, 6.3, 7.3, 8.1], "optB88-vdW": [-0.29, 0.5, 7.0, 7.9, 8.6], "RPBE": [-0.03, 0.78, 4.0, 5.5, 6.5], "bonds_at_the_saddle": "Al–Cl 3.07 Å", "log10_prefactor": 12.3}, {"step": "Ni* → Ni(s)", "reaction_energy_eV": {"rev-vdW-DF2": 0.21, "r²SCAN+rVV10": -0.05, "optB88-vdW": 0.28, "RPBE": 0.38}}, {"step": "Ni(s) + Al* → NiAl(s)", "reaction_energy_eV": {"rev-vdW-DF2": -0.79, "r²SCAN+rVV10": -0.84, "optB88-vdW": -0.71, "RPBE": -0.78}}]}, {"dose": "H2", "sum": "3/2 H2(g) + 3 Cl* → 3 HCl(g)", "steps": [{"step": "H2(g) → H2*", "times": "3/2", "rev-vdW-DF2": [-0.04, 0.0, 5.8, 5.7, 5.7], "r²SCAN+rVV10": [-0.03, 0.0, 5.8, 5.7, 5.7], "optB88-vdW": [-0.05, 0.0, 5.8, 5.7, 5.7], "RPBE": [0.0, 0.0, 5.8, 5.7, 5.7]}, {"step": "H2* → 2 H*", "times": "3/2", "rev-vdW-DF2": [-1.0, 0.2, 8.2, 8.5, 8.6], "r²SCAN+rVV10": [-1.13, 0.22, 7.9, 8.3, 8.5], "optB88-vdW": [-1.07, 0.22, 8.0, 8.3, 8.5], "RPBE": [-0.84, 0.32, 6.9, 7.4, 7.7], "bonds_at_the_saddle": "H–H 0.83 Å", "log10_prefactor": 10.2}, {"step": "Cl* + H* → HCl(g)", "times": "3", "note": "No minimum was found for HCl*, whose pieces stand for it.", "rev-vdW-DF2": [2.56, 2.56, -11.8, -7.1, -3.9], "r²SCAN+rVV10": [2.76, 2.76, -13.9, -8.9, -5.4], "optB88-vdW": [2.67, 2.67, -13.0, -8.1, -4.7], "RPBE": [2.1, 2.1, -6.9, -3.1, -0.4], "log10_prefactor": 15.4}]}]}, "competing_reactions": {"fastest_steps_of_each_reactant_and_ligand": {"Ni(iPr-amd)2*": [{"step": "Ni(iPr-amd)2* → Ni(CH3CH(CH3)NC(CH3)NC(CH3)CH3)(iPr-amd)* + H*", "values": "as above"}, {"step": "Ni(iPr-amd)2* + H* → Ni(iPr-amd)* + HiPr-amd*", "note": "Its top isn't a converged saddle, but is held where a learned potential's was.", "rev-vdW-DF2": [-5.38, 0.0, 13.0, 13.1, 13.1], "r²SCAN+rVV10": [-5.71, 0.0, 13.0, 13.1, 13.1], "optB88-vdW": [-5.19, 0.0, 13.0, 13.0, 12.6], "RPBE": [-3.87, 1.19, -1.0, 1.0, 2.4], "log10_prefactor": 13.1}, {"step": "Ni(iPr-amd)2* → Ni(iPr-amd)2(g)", "rev-vdW-DF2": [1.11, 1.11, 7.9, 9.9, 11.3], "r²SCAN+rVV10": [1.09, 1.09, 8.2, 10.1, 11.4], "optB88-vdW": [1.41, 1.41, 4.7, 7.2, 9.0], "RPBE": [-0.8, 0.0, 13.0, 13.1, 13.1], "log10_prefactor": 19.6}], "AlCl3*": [{"step": "AlCl3* → AlCl2* + Cl*", "values": "as above"}, {"step": "AlCl3* → AlCl3(g)", "rev-vdW-DF2": [2.74, 2.74, -12.0, -7.1, -3.7], "r²SCAN+rVV10": [2.91, 2.91, -13.8, -8.6, -5.0], "optB88-vdW": [2.8, 2.8, -12.7, -7.7, -4.2], "RPBE": [1.88, 1.88, -2.9, 0.4, 2.7], "log10_prefactor": 17.0}], "H2*": [{"step": "H2* → H2(g)", "values": "as above"}, {"step": "H2* → 2 H*", "values": "as above"}], "iPr-amd*": [{"step": "iPr-amd* → CH3CH(CH3)NCCH3* + CH3CH(CH3)N*", "rev-vdW-DF2": [-0.56, 0.2, 11.0, 11.3, 11.4], "r²SCAN+rVV10": [-0.46, 0.21, 10.9, 11.1, 11.3], "optB88-vdW": [-0.68, 0.13, 11.8, 11.9, 11.9], "RPBE": [-0.54, 0.48, 8.1, 8.8, 9.3], "bonds_at_the_saddle": "C–N 1.92 Å", "log10_prefactor": 13.0}, {"step": "iPr-amd* → CH3CH(CH3)NC(CH3)NC(CH3)CH3* + H*", "rev-vdW-DF2": [-0.14, 0.63, 6.8, 7.6, 8.2], "r²SCAN+rVV10": [-0.12, 0.64, 6.7, 7.6, 8.2], "optB88-vdW": [-0.2, 0.63, 6.8, 7.7, 8.2], "RPBE": [0.02, 1.07, 2.1, 3.8, 4.9], "bonds_at_the_saddle": "C–H 1.61 Å", "log10_prefactor": 13.2}]}, "the_precursor_alone": {"about": "One dose and purge of the precursor on the clean face at 400 °C, in rev-vdW-DF2's simulation.", "gases_given_off_less_taken_up_per_nm2": {"H2(g)": 5.5, "Ni(iPr-amd)2(g)": -0.6, "CH3CH(CH3)NC(CH3)NC(CH3)CH3(g)": 0.035}, "left_on_each_nm2": {"CH2C(CH2)N*": 2.1, "C2*": 1.1, "Ni*": 0.97, "Al*": 0.31, "N*": 0.26, "CHCHCH*": 0.24}, "one_of_its_routes": "Ni(iPr-amd)2(g) → Ni* + 4 CH2C(CH2)N* + 9 H2(g) + 2 C2*", "steps": [{"step": "Ni(iPr-amd)2(g) → Ni(iPr-amd)2*", "values": "as above"}, {"step": "Ni(iPr-amd)2* → Ni(CH3CH(CH3)NC(CH3)NC(CH3)CH3)(iPr-amd)* + H*", "values": "as above"}, {"step": "Ni(CH3CH(CH3)NC(CH3)NC(CH3)CH3)(iPr-amd)* → Ni(iPr-amd)* + CH3CH(CH3)NC(CH3)NC(CH3)CH3*", "values": "as above"}, {"step": "Ni(iPr-amd)* → Ni* + iPr-amd*", "note": "Its lowest proposed path had no saddle. Any further barrier is the height of a pose on that path over the lowest one.", "rev-vdW-DF2": [-0.3, 0.74, 5.9, 7.3, 8.4], "r²SCAN+rVV10": [-0.14, 0.85, 4.8, 6.4, 7.6], "optB88-vdW": [-0.35, 0.72, 6.1, 7.5, 8.5], "RPBE": [-0.85, 0.72, 6.2, 7.6, 8.5], "log10_prefactor": 13.9}, {"step": "iPr-amd* → CH3CH(CH3)NCCH3* + CH3CH(CH3)N*", "times": "2", "values": "as above"}, {"step": "CH3CH(CH3)NCCH3* → CH3C(CH3)NCCH3* + H*", "times": "2", "rev-vdW-DF2": [0.33, 0.88, 4.5, 5.9, 6.9], "r²SCAN+rVV10": [0.41, 0.91, 4.1, 5.6, 6.7], "optB88-vdW": [0.31, 0.91, 4.2, 5.7, 6.7], "RPBE": [0.48, 0.97, 3.6, 5.1, 6.3], "bonds_at_the_saddle": "C–H 1.59 Å", "log10_prefactor": 13.7}, {"step": "CH3C(CH3)NCCH3* → CH3C(CH3)N* + CH3C*", "times": "2", "rev-vdW-DF2": [-0.93, 0.77, 6.6, 8.0, 9.0], "r²SCAN+rVV10": [-1.08, 0.55, 9.0, 10.0, 10.7], "optB88-vdW": [-0.99, 0.72, 7.1, 8.4, 9.4], "RPBE": [-1.37, 0.62, 8.2, 9.3, 10.1], "bonds_at_the_saddle": "C–N 1.84 Å", "log10_prefactor": 14.8}, {"step": "CH3CH(CH3)N* → CH3C(CH3)N* + H*", "times": "2", "rev-vdW-DF2": [-0.41, 0.17, 12.0, 12.1, 12.2], "r²SCAN+rVV10": [-0.47, 0.13, 12.5, 12.5, 12.5], "optB88-vdW": [-0.42, 0.2, 11.7, 11.9, 12.0], "RPBE": [-0.45, 0.31, 10.5, 10.9, 11.2], "bonds_at_the_saddle": "C–H 1.54 Å", "log10_prefactor": 13.6}, {"step": "CH3C(CH3)N* → CH3C(CH2)N* + H*", "times": "4", "rev-vdW-DF2": [-0.44, 0.91, 3.7, 5.1, 6.1], "r²SCAN+rVV10": [-0.51, 1.0, 2.8, 4.3, 5.4], "optB88-vdW": [-0.49, 0.89, 3.9, 5.2, 6.2], "RPBE": [-0.14, 1.12, 1.5, 3.2, 4.5], "bonds_at_the_saddle": "C–H 1.70 Å", "log10_prefactor": 13.1}, {"step": "CH3C(CH2)N* → CH2C(CH2)N* + H*", "times": "4", "rev-vdW-DF2": [-0.96, 0.88, 4.8, 6.1, 7.1], "r²SCAN+rVV10": [-1.03, 1.01, 3.4, 5.0, 6.1], "optB88-vdW": [-1.01, 0.84, 5.1, 6.4, 7.4], "RPBE": [-0.79, 0.97, 3.8, 5.3, 6.4], "bonds_at_the_saddle": "C–H 1.81 Å", "log10_prefactor": 13.9}, {"step": "CH3C* → CH2C* + H*", "times": "2", "rev-vdW-DF2": [0.03, 1.3, -0.2, 2.0, 3.5], "r²SCAN+rVV10": [-0.07, 1.39, -1.1, 1.3, 2.9], "optB88-vdW": [0.02, 1.29, 0.0, 2.1, 3.6], "RPBE": [0.3, 1.48, -2.1, 0.4, 2.2], "bonds_at_the_saddle": "C–H 1.51 Å", "log10_prefactor": 13.4}, {"step": "CH2C* → CHC* + H*", "times": "2", "rev-vdW-DF2": [-0.05, 0.9, 4.8, 6.2, 7.3], "r²SCAN+rVV10": [0.01, 0.95, 4.3, 5.8, 6.9], "optB88-vdW": [-0.11, 0.88, 5.0, 6.4, 7.4], "RPBE": [0.05, 1.01, 3.6, 5.3, 6.4], "bonds_at_the_saddle": "C–H 1.84 Å", "log10_prefactor": 14.1}, {"step": "CHC* → C2* + H*", "times": "2", "rev-vdW-DF2": [0.21, 1.21, 1.5, 3.5, 5.0], "r²SCAN+rVV10": [0.24, 1.19, 1.7, 3.8, 5.2], "optB88-vdW": [0.12, 1.17, 1.9, 3.9, 5.3], "RPBE": [0.28, 1.26, 0.9, 3.1, 4.6], "bonds_at_the_saddle": "C–H 1.85 Å", "log10_prefactor": 14.2}, {"step": "CH3CH(CH3)NC(CH3)NC(CH3)CH3* + H* → iPr-amd*", "rev-vdW-DF2": [0.14, 0.77, 3.9, 5.3, 6.3], "r²SCAN+rVV10": [0.12, 0.76, 4.1, 5.4, 6.4], "optB88-vdW": [0.2, 0.83, 3.3, 4.8, 5.8], "RPBE": [-0.02, 1.05, 1.0, 2.9, 4.2], "bonds_at_the_saddle": "C–H 1.61 Å", "log10_prefactor": 12.1}, {"step": "2 H* → H2*", "times": "9", "values": "as above"}, {"step": "H2* → H2(g)", "times": "9", "values": "as above"}]}, "by_thermodynamics": {"about": "Each reactant's most favourable overall reaction by itself or with the film, whatever its rate, among the calculated solids and this network's gases, by rev-vdW-DF2's free energy at 300 °C.", "Ni(iPr-amd)2": {"reaction": "23/2 NiAl(s) + Ni(iPr-amd)2(g) → 5/2 Ni5Al3(s) + 4 AlN(s) + 15/2 C(s) + 17/2 CH4(g)", "electronic energy, and free energy at 200, 300 and 400 °C with each gas at 1 bar, in eV": {"rev-vdW-DF2": [-12.91, -17.78, -18.63, -19.46], "r²SCAN+rVV10": [-13.22, -18.09, -18.94, -19.77], "optB88-vdW": [-13.97, -18.84, -19.69, -20.52], "RPBE": [-11.65, -16.52, -17.37, -18.2]}, "agreement": "The functionals agree on the sign at 300 °C, where they differ by up to 2.32 eV, or 12% of its mean size."}, "AlCl3": {"reaction": "AlCl3(g) → 1/2 [AlCl3]2(g)", "electronic energy, and free energy at 200, 300 and 400 °C with each gas at 1 bar, in eV": {"rev-vdW-DF2": [-0.63, -0.22, -0.14, -0.06], "r²SCAN+rVV10": [-0.72, -0.3, -0.23, -0.15], "optB88-vdW": [-0.65, -0.24, -0.16, -0.08], "RPBE": [-0.46, -0.05, 0.03, 0.11]}, "agreement": "The functionals disagree on the sign at 300 °C, where they differ by up to 0.26 eV, or 186% of its mean size."}, "H2": "none"}, "decomposition_in_the_gas": {"method": "Single points in Gaussian bases in our DFT code, on PBE0-D3(BJ) structures, for the single steps that a search with the learned potential OrbMol-v2 found likeliest. Saddles have transition-state theory's rates, and bonds that break without one a ceiling, from rejoining at every collision. The rates are for 10 Pa of the vapour in 100 Pa of N2, and are forward ones alone, so less is lost where the products rejoin. Surfaces, chains and routes of several steps aren't counted, and can be far faster. Against 5 measured rates of silanes' and aluminium alkyls' eliminations at high pressure, the rates were off by a mean factor of 18.1 in ωB97M-V, 19.8 in PBE0-D3(BJ) and 86.0 in r²SCAN-D4. As free-energy barriers, in ωB97M-V, 8 differences between them of over 0.2 eV (0.68 on average) were 29% off, and 100% had the right sign. So ωB97M-V missed our pass mark (tenfold, with differences under 50% off and 85% right in sign). No transition metal's rate was checked, nor the slowing at low pressure. These rates aren't in the simulation.", "Ni(iPr-amd)2": {"no_result": "It isn't given here."}, "AlCl3": {"fastest_at_400_°C": "AlCl3 → AlCl2 + Cl", "log10 of a ceiling on the calculated channels' forward rate per second at 200, 300 and 400 °C": {"ωB97M-V": [-40.4, -30.4, -24.0], "PBE0-D3(BJ)": [-38.6, -28.8, -22.6], "r²SCAN-D4": [-38.8, -29.1, -22.9], "ωB97M(2)": [-39.3, -29.6, -23.4], "CCSD(T)": [-39.3, -29.6, -23.4]}, "notes_on_the_results": {"doubts": ["The splitting of Al2Cl6 isn't counted as decomposition. In ωB97M-V, 0.134% of the formula units in 10 Pa are single AlCl3 at 100 °C, and 99.8% at 400 °C. The total lacks their reactions with each other, and the oligomers' own channels."]}}, "H2": {"fastest_at_400_°C": "H2 → 2 H", "log10 of a ceiling on the calculated channels' forward rate per second at 200, 300 and 400 °C": {"ωB97M-V": [-39.8, -31.6, -25.8], "PBE0-D3(BJ)": [-38.0, -30.1, -24.5], "r²SCAN-D4": [-39.4, -31.3, -25.6], "ωB97M(2)": [-39.8, -31.6, -25.8], "CCSD(T)": [-40.2, -31.9, -26.1]}}}}, "simulated_growth": {"about": "Simulated every 25 °C. Growth is the metal's atoms a nm² in the last cycle, and counts from 0.15. It's unlimited, as in chemical vapour deposition, if it's over 30 or if a dose of the precursor by itself still deposits over a quarter as much after 200 to 1,900 s of it, on the shared steps, which lack any traps or routes that this cycle's add. That deposit may then still be changing, by tenfold or more. What one reactant deposits otherwise is named at about that share, and etching is a net loss of the metal. Such rates assume an endless supply of gas. Self-limited growth needn't be saturated, since the cycle may clear the residues that stop a reactant by itself. A window is where growth is self-limited, the metal's share of the deposit is within 9 at.% of the film's, the precursor doesn't go on depositing with its residues, and no foreign solid is named. One is named only if it's favoured at the end of every dose (in unlimited growth, of the precursor's), among the elements and the incomplete set of compounds, nearly all binary, that were calculated. The face also has to hold over one atom a nm² of each of its foreign elements, even if only in whole ligands, so a solid may be favoured within a window too. Of several, the one that gains most for each of its atoms is named, though another may be more stable. All four functionals put every checked deposition from a halide, a carbonyl or RuO4 too far uphill, by about half of its enthalpy's mean size, so a lack of growth, or etching, may be false even where they agree.", "doubt": "The precursor's carbon has no sink in the model's main runs, so any that stays shuts the face, and limits the growth by assumption. A lack of deposition by the precursor alone, or a window's upper end, is therefore no sign that it's stable. In the other limit, if its carbon can also become graphite with no barrier, which may be too easy, the precursor alone still stops up to 650 °C in rev-vdW-DF2. Other residues, or fragments that don't reach bare C, can still shut the face, so that is no sign of stability either.", "rev-vdW-DF2": {"outcomes": {"50 to 75 °C": "no growth of NiAl, with solid AlN favoured", "100 °C": "no growth of NiAl, with solid C favoured", "125 to 325 °C": "no growth of NiAl, with solid AlN favoured", "350 to 625 °C": "no growth of NiAl, with solid C favoured", "650 °C": "etching, with solid C favoured"}, "°C": [100, 150, 200, 250, 300, 350, 400], "Ni in a cycle": [0, 0.011, 0.013, 0, 0, 0.011, 0.022], "Al in a cycle": [0, 0.011, 0.012, 0, 0, 0.012, 0.021], "Ni from the precursor alone, with no sink for its carbon": [0, 0, 0, 0, 0, 0, 0], "Ni from the precursor alone, if its residues can form solids, and its carbon graphite, with no barrier": [0, 0, 0, 0, 0, 0, 0], "still_changing_in_the_last_cycle": "100 and 225 °C", "C left in broken ligands by its first dose": [14, 12, 12, 11, 9.6, 9.5, 9.4], "at_400_°C_where_the_cycles_give_no_growth": {"left_on_each_nm2": {"Cl*": 6.6, "Ni*": 5.1, "CH2C(CH2)N*": 2.8, "N*": 0.58}, "most_limiting_step": "None was confirmed. Making Ni(iPr-amd)2* → Ni(CH3CH(CH3)NC(CH3)NC(CH3)CH3)(iPr-amd)* + H* ten times faster both ways raises the growth a few cycles later from 0.021 to 0.036, the most of 31 tried that pile up no residue, but that gain fades. Over the last 20 of 200 more cycles the mean growth is 0.011 with that haste, and 0.011 without. No other step was followed so long."}}, "r²SCAN+rVV10": {"outcomes": {"50 to 75 °C": "no growth of NiAl, with solid AlN favoured", "100 °C": "no growth of NiAl, with solid C favoured", "125 to 150 °C": "no growth of NiAl, with solid AlN favoured", "175 to 200 °C": "no growth of NiAl, with solid C favoured", "225 to 500 °C": "no growth of NiAl, with solid AlN favoured", "525 to 650 °C": "no growth of NiAl, with solid C favoured"}, "°C": [100, 150, 200, 250, 300, 350, 400], "Ni in a cycle": [0, 0, 0, 0, 0, 0.018, 0.022], "Al in a cycle": [0, 0, 0, 0, 0, 0.022, 0.024], "Ni from the precursor alone, with no sink for its carbon": [0, 0, 0, 0, 0, 0, 0], "Ni from the precursor alone, if its residues can form solids, and its carbon graphite, with no barrier": [0, 0, 0, 0, 0, 0, 0], "still_changing_in_the_last_cycle": "100 °C", "C left in broken ligands by its first dose": [14, 13, 12, 11, 10, 9.8, 9.6], "at_400_°C_where_the_cycles_give_no_growth": {"left_on_each_nm2": {"Cl*": 7.3, "CH2C(CH2)N*": 2.9, "Al*": 2.2, "N*": 0.63}, "most_limiting_step": "Ni(iPr-amd)2* → Ni(CH3CH(CH3)NC(CH3)NC(CH3)CH3)(iPr-amd)* + H*, in the dose and purge of Ni(iPr-amd)2. Its barrier on the bare face is 0.00 eV. Made ten times faster both ways, it raises the growth a few cycles later from 0.022 to 0.04, the most of 21 tried that pile up no residue. Over the last 20 of 200 more cycles the mean growth is 0.04 with that haste, and 0.022 without."}}, "optB88-vdW": {"outcomes": {"50 to 75 °C": "no growth of NiAl, with solid AlN favoured", "100 °C": "no growth of NiAl, with solid C favoured", "125 to 250 °C": "no growth of NiAl, with solid AlN favoured", "275 to 600 °C": "no growth of NiAl, with solid C favoured", "625 to 650 °C": "etching, with solid C favoured"}, "°C": [100, 150, 200, 250, 300, 350, 400], "Ni in a cycle": [0, 0.008, 0, 0, -0.011, 0, 0.0053], "Al in a cycle": [0, 0.0076, 0, 0, -0.012, 0, 0], "Ni from the precursor alone, with no sink for its carbon": [0, 0, 0, 0, 0, 0, 0], "Ni from the precursor alone, if its residues can form solids, and its carbon graphite, with no barrier": [0, 0, 0, 0, 0, 0, 0], "still_changing_in_the_last_cycle": "50 to 100, 150 to 200 and 300 °C", "C left in broken ligands by its first dose": [14, 13, 12, 12, 10, 9.7, 9.5], "at_400_°C_where_the_cycles_give_no_growth": {"left_on_each_nm2": {"Ni*": 7.6, "Cl*": 6.4, "CH2C(CH2)N*": 3.5, "NiCl*": 0.31}, "most_limiting_step": "None was confirmed. Making Cl* + H* → HCl(g) ten times faster both ways raises the growth a few cycles later from 0.0047 to 0.055, the most of 5 tried that pile up no residue, but that gain fades. Over the last 20 of 200 more cycles the mean growth is 0.0042 with that haste, and 0.0042 without. No other step was followed so long."}}, "RPBE": {"outcomes": {"50 to 500 °C": "no growth of NiAl", "525 to 575 °C": "etching", "600 to 650 °C": "etching; a dose converts or removes nearly all of the main solid within reach, so the amounts may depend on that assumed depth"}, "°C": [100, 150, 200, 250, 300, 350, 400], "Ni in a cycle": [0, 0, 0, -0.0084, 0, 0, 0], "Al in a cycle": [0, 0, 0, -0.0086, 0, 0, 0], "Ni from the precursor alone, with no sink for its carbon": [0, 0, 0, 0, 0, 0, 0], "Ni from the precursor alone, if its residues can form solids, and its carbon graphite, with no barrier": [0, 0, 0, 0, 0, 0, 0], "still_changing_in_the_last_cycle": "275 to 300 and 375 °C", "C left in broken ligands by its first dose": [0, 0, 0, 0, 0, 0, 0], "at_400_°C_where_the_cycles_give_no_growth": {"left_on_each_nm2": {"Ni*": 12, "NiCl*": 3.2, "Cl*": 0.52}, "most_limiting_step": "None was confirmed. Making Cl* + H* → HCl(g) ten times faster both ways raises the growth a few cycles later from -4.4e-07 to 0.033, the most of 7 tried that pile up no residue, but that gain fades. Over the last 20 of 200 more cycles the mean growth is -4e-08 with that haste, and -4.4e-07 without. No other step was followed so long."}}, "rev-vdW-DF2, if every adsorbate crowds every other": {"50 to 500 °C": "no growth of NiAl, with solid C favoured", "525 °C": "no growth of NiAl; a dose converts or removes nearly all of the main solid within reach, so the amounts may depend on that assumed depth", "550 °C": "no growth of NiAl, with solid AlN favoured; a dose converts or removes nearly all of the main solid within reach, so the amounts may depend on that assumed depth", "575 °C": "no growth of NiAl, with solid AlN favoured", "600 to 625 °C": "no growth of NiAl", "650 °C": "etching"}, "rev-vdW-DF2, if a metal atom can join or leave the film with one halogen, as at a kink": {"50 to 75 °C": "no growth of NiAl, with solid AlN favoured", "100 °C": "no growth of NiAl, with solid C favoured", "125 to 325 °C": "no growth of NiAl, with solid AlN favoured", "350 to 625 °C": "no growth of NiAl, with solid C favoured", "650 °C": "etching, with solid C favoured"}}, "one_simulated_cycle": {"about": "Cycle 100 of rev-vdW-DF2's simulation at 400 °C, on each nm². Only the largest amounts are given.", "doses": [{"dose": "Ni(iPr-amd)2", "gases_given_off_less_taken_up": {"H2(g)": 0.082, "CH3CH(CH3)NC(CH3)NC(CH3)CH3(g)": 0.041, "Ni(iPr-amd)2(g)": -0.023}, "left_after_its_purge": {"Cl*": 6.6, "Ni*": 5.1, "CH2C(CH2)N*": 2.8, "N*": 0.58, "C*": 0.55, "CHCN*": 0.32}, "change_in_solids": {}}, {"dose": "AlCl3", "gases_given_off_less_taken_up": {"AlCl3(g)": -0.86, "AlCl(g)": 0.85, "HCl(g)": 0.41, "H2(g)": 0.013, "[AlCl3]2(g)": -0.0096, "AlHCl2(g)": 0.0056}, "left_after_its_purge": {"Cl*": 8.0, "Ni*": 5.1, "CH2C(CH2)N*": 2.8, "C*": 0.7, "N*": 0.58, "CHCN*": 0.33}, "change_in_solids": {"NiAl(s)": 0.023}}, {"dose": "H2", "gases_given_off_less_taken_up": {"HCl(g)": 1.4, "H2(g)": -0.96, "CH4(g)": 0.012}, "left_after_its_purge": {"Cl*": 6.6, "Ni*": 5.1, "CH2C(CH2)N*": 2.8, "N*": 0.58, "C*": 0.52, "CHCHCH*": 0.32}, "change_in_solids": {}}], "atoms_still_piling_up_in_each_cycle": {"H": 0.018, "C": 0.0089, "N": 0.0068}}, "simulated_window_up_to_400_°C": {"rev-vdW-DF2": "none", "r²SCAN+rVV10": "none", "optB88-vdW": "none", "RPBE": "none", "agreement": "No functional has one.", "rev-vdW-DF2, if every adsorbate crowds every other": "none", "rev-vdW-DF2, if the steps whose tops weren't found have no barrier": "none", "rev-vdW-DF2, if a metal atom can join or leave the film with one halogen, as at a kink": "none"}}